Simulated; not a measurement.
{"material": "GaN, as a (0001) film at -3% biaxial strain", "wanted": "its permittivity, stiffness and piezoelectric constants", "series": ["Wurtzites, in a cell of 48 formula units, as a film at -3% strain: the host changes", "GaN, in a cell of 48 formula units, as a film: the strain changes"], "method": "Plane-wave PAW DFT in our DFT code, at 0 K, in a neutral periodic cell of 48 formula units, Ga48N48, with a smooth cutoff centred at 570 eV (510 in HSE06). Structures were searched with the learned potential PET-MAD, and relaxed on the forces of r²SCAN+rVV10. The film is a bulk cell with no surfaces, whose plane is held at this strain from the same composition's stress-free wurtzite phase (positive is tensile). Its height is free. Values in r²SCAN, PBEsol and LDA are each relaxed again in that functional, on its own lattice. Gaps are between the last filled and the first empty level on four k-points that include Γ, after a search for lower electronic states, and HSE06's are on the r²SCAN+rVV10 structures. Optical permittivities and Born charges are by perturbation theory, on k-points that our DFT code refines. The ions' harmonic response, the stiffness and the Berry phases are by finite differences on a shifted 2×2×2 k-mesh.", "definitions": "Permittivities are relative and at fixed strain, stiffnesses are at fixed field, and piezoelectric constants are the proper ones. All are those of one domain, with no part from moving walls, hopping defects or a change of phase. Axis 3 is c, from a cation to the anion that it bonds along c, and the tensors are averaged about it. d33f = e33/C33 and e31f = e31 − e33·C13/C33 are a clamped film's, kt² = e33²/(e33² + ε₀·ε33·C33), and the sound speed is the longitudinal one at open circuit. Stiffnesses are the slopes of the stress in the strained state, and C13 is that of σ3. The effective polar frequency is that at which one vibration with all the Born charges' strength would give the ions' part of the permittivity. The shifts are means along axis 3, for a field or a strain along it, and linearity is tested only there. Coordinations are Hoppe's effective ones.", "known_errors": ["Mean errors of r²SCAN+rVV10 against measurements at room temperature, with marks that were set beforehand: undoped wurtzites' stiffness, 5% on 15 values (mark 10%); undoped wurtzites' piezoelectric constants, 17% on 6 values (mark 20%); undoped wurtzites' static permittivity, 8% on 5 values (mark 15%); d33 in wurtzite alloys other than AlScN, 57% on 4 values (mark 30%), which misses; their gain in d33, 37% on 6 changes with doping (mark 50%); wurtzites' optical permittivity, 12% on 11 values (mark 10%) and 37% on 5 changes with doping (mark 50%), which misses.", "For GaN alone, the sizes were off by these amounts: static permittivity +0 to +1% (2 values); stiffness −2 to +5% (5 values); optical permittivity +1% (1 value).", "Most alloys' measured values are films' or resonators', and laboratories differ by up to about half, so that error may not all be the method's. Strained films, GaN's piezoelectric constants and hosts other than AlN, GaN and ZnO weren't checked against measurements.", "Against denser k-meshes, in three alloys, the semilocal permittivities, stiffnesses and e33 moved by 0.2% at most, and the shears' e by under 2%.", "In 8 polar cells VASP, along our DFT code's patterns of shifts, differed on average by 12.6% in the ions' part of ε33, 1.2% in e33 and 0.3% in C33.", "In 12 nitride alloys, the standard deviation between two or three quasi-random arrangements was 0 to 8% in e33, 1 to 12% in d33f and 0 to 5% in ε33."], "phases": {"wurtzite": {"static_permittivity_33": {"r²SCAN+rVV10": 10.19, "r²SCAN": 10.28, "PBEsol": 10.79, "LDA": 10.33}, "static_permittivity_11": {"r²SCAN+rVV10": 8.84, "r²SCAN": 8.88, "PBEsol": 9.37, "LDA": 9.02}, "optical_permittivity_33": {"r²SCAN+rVV10": 5.59, "r²SCAN": 5.58, "PBEsol": 6.05, "LDA": 5.87}, "optical_permittivity_11": {"r²SCAN+rVV10": 5.17, "r²SCAN": 5.16, "PBEsol": 5.6, "LDA": 5.42}, "e33_C_per_m2": {"r²SCAN+rVV10": 0.49, "r²SCAN": 0.43, "PBEsol": 0.46, "LDA": 0.53}, "e31_C_per_m2": {"r²SCAN+rVV10": -0.73, "r²SCAN": -0.71, "PBEsol": -0.72, "LDA": -0.75}, "e15_C_per_m2": {"r²SCAN+rVV10": -0.48, "r²SCAN": -0.45, "PBEsol": -0.45, "LDA": -0.48}, "d33f_pm_per_V": {"r²SCAN+rVV10": 1.04, "r²SCAN": 0.93, "PBEsol": 1.02, "LDA": 1.1}, "e31f_C_per_m2": {"r²SCAN+rVV10": -0.85, "r²SCAN": -0.81, "PBEsol": -0.83, "LDA": -0.88}, "thickness_coupling_kt2_percent": {"r²SCAN+rVV10": 0.6, "r²SCAN": 0.4, "PBEsol": 0.5, "LDA": 0.6}, "C33_GPa": {"r²SCAN+rVV10": 474, "r²SCAN": 467, "PBEsol": 448, "LDA": 480}, "C11_GPa": {"r²SCAN+rVV10": 417, "r²SCAN": 414, "PBEsol": 393, "LDA": 417}, "C12_GPa": {"r²SCAN+rVV10": 184, "r²SCAN": 180, "PBEsol": 173, "LDA": 186}, "C13_GPa": {"r²SCAN+rVV10": 113, "r²SCAN": 109, "PBEsol": 108, "LDA": 117}, "C44_GPa": {"r²SCAN+rVV10": 90, "r²SCAN": 91, "PBEsol": 85, "LDA": 90}, "sound_speed_along_c_km_per_s": {"r²SCAN+rVV10": 8.6, "r²SCAN": 8.56, "PBEsol": 8.39, "LDA": 8.57}, "gap_eV": {"r²SCAN+rVV10": 2.44, "r²SCAN": 2.45, "PBEsol": 1.95, "LDA": 2.18, "HSE06": 3.37}, "lattice_constants_A": {"r²SCAN+rVV10": [3.081, 5.251], "r²SCAN": [3.088, 5.26], "PBEsol": [3.087, 5.262], "LDA": [3.058, 5.218]}, "what_explains_them_in_r²SCAN+rVV10": {"c_over_a": 1.704, "mean_u": 0.3686, "least_and_most_buckling_of_a_column_A": [0.69, 0.69], "volume_per_cation_site_A3": 21.59, "density_g_per_cm3": 6.44, "by_element": {"Ga": {"coordination": 4.0, "bond_A": 1.915, "bader_charge_e": 1.68, "born_charge_11_33_e": [2.59, 2.76], "shift_against_N_pm_per_MV_per_cm": 0.2, "shift_against_N_pm_per_percent_of_strain": 0.71}, "N": {"coordination": 4.0, "bond_A": 1.915, "bader_charge_e": -1.68, "born_charge_11_33_e": [-2.59, -2.76]}}, "mean_stress_in_the_plane_GPa": -15.2, "effective_polar_frequency_11_33_per_cm": [598, 570], "ions'_part_of_the_permittivity_33": {"linear": 4.59, "between fields of ±1 MV/cm": 4.59}, "with_the_ions_clamped": {"e33_C_per_m2": -0.96, "C33_GPa": 526}, "ions'_part_of_e33_C_per_m2": {"linear": 1.45, "between strains of ±0.5%": 1.45}}}}, "changes": {"from": "GaN, as a (0001) film at 0% biaxial strain", "the wurtzite phase's static permittivity along c": {"r²SCAN+rVV10": -0.35, "r²SCAN": -0.35, "PBEsol": -0.4, "LDA": -0.37, "methods_agree_on_the_sign": "yes"}, "the wurtzite phase's e33, in C/m²": {"r²SCAN+rVV10": -0.3, "r²SCAN": -0.3, "PBEsol": -0.29, "LDA": -0.28, "methods_agree_on_the_sign": "yes"}, "the wurtzite phase's d33 with its plane clamped, in pm/V": {"r²SCAN+rVV10": -0.92, "r²SCAN": -0.89, "PBEsol": -0.94, "LDA": -0.88, "methods_agree_on_the_sign": "yes"}, "the wurtzite phase's thickness coupling kt², in %": {"r²SCAN+rVV10": -1.0, "r²SCAN": -1.0, "PBEsol": -1.0, "LDA": -1.1, "methods_agree_on_the_sign": "yes"}, "the wurtzite phase's C33, in GPa": {"r²SCAN+rVV10": 70, "r²SCAN": 68, "PBEsol": 66, "LDA": 71, "methods_agree_on_the_sign": "yes"}}, "r²SCAN+rVV10_structure_of_the_wurtzite_phase": {"cell_A": [[9.244, 0.0, 0.0], [0.0, 10.674, 0.0], [0.0, 0.0, 10.502]], "fractional_positions": {"Ga": "0.0000 0.0000 0.0000; 0.1667 0.2500 0.0000; 0.0000 0.1667 0.2500; 0.1667 0.4167 0.2500; 0.0000 0.0000 0.5000; 0.1667 0.2500 0.5000; 0.0000 0.1667 0.7500; 0.1667 0.4167 0.7500; 0.0000 0.5000 0.0000; 0.1667 0.7500 0.0000; 0.0000 0.6667 0.2500; 0.1667 0.9167 0.2500; 0.0000 0.5000 0.5000; 0.1667 0.7500 0.5000; 0.0000 0.6667 0.7500; 0.1667 0.9167 0.7500; 0.3333 0.0000 0.0000; 0.5000 0.2500 0.0000; 0.3333 0.1667 0.2500; 0.5000 0.4167 0.2500; 0.3333 0.0000 0.5000; 0.5000 0.2500 0.5000; 0.3333 0.1667 0.7500; 0.5000 0.4167 0.7500; 0.3333 0.5000 0.0000; 0.5000 0.7500 0.0000; 0.3333 0.6667 0.2500; 0.5000 0.9167 0.2500; 0.3333 0.5000 0.5000; 0.5000 0.7500 0.5000; 0.3333 0.6667 0.7500; 0.5000 0.9167 0.7500; 0.6667 0.0000 0.0000; 0.8333 0.2500 0.0000; 0.6667 0.1667 0.2500; 0.8333 0.4167 0.2500; 0.6667 0.0000 0.5000; 0.8333 0.2500 0.5000; 0.6667 0.1667 0.7500; 0.8333 0.4167 0.7500; 0.6667 0.5000 0.0000; 0.8333 0.7500 0.0000; 0.6667 0.6667 0.2500; 0.8333 0.9167 0.2500; 0.6667 0.5000 0.5000; 0.8333 0.7500 0.5000; 0.6667 0.6667 0.7500; 0.8333 0.9167 0.7500", "N": "0.0000 0.0000 0.1843; 0.1667 0.2500 0.1843; 0.0000 0.1667 0.4343; 0.1667 0.4167 0.4343; 0.0000 0.0000 0.6843; 0.1667 0.2500 0.6843; 0.0000 0.1667 0.9343; 0.1667 0.4167 0.9343; 0.0000 0.5000 0.1843; 0.1667 0.7500 0.1843; 0.0000 0.6667 0.4343; 0.1667 0.9167 0.4343; 0.0000 0.5000 0.6843; 0.1667 0.7500 0.6843; 0.0000 0.6667 0.9343; 0.1667 0.9167 0.9343; 0.3333 0.0000 0.1843; 0.5000 0.2500 0.1843; 0.3333 0.1667 0.4343; 0.5000 0.4167 0.4343; 0.3333 0.0000 0.6843; 0.5000 0.2500 0.6843; 0.3333 0.1667 0.9343; 0.5000 0.4167 0.9343; 0.3333 0.5000 0.1843; 0.5000 0.7500 0.1843; 0.3333 0.6667 0.4343; 0.5000 0.9167 0.4343; 0.3333 0.5000 0.6843; 0.5000 0.7500 0.6843; 0.3333 0.6667 0.9343; 0.5000 0.9167 0.9343; 0.6667 0.0000 0.1843; 0.8333 0.2500 0.1843; 0.6667 0.1667 0.4343; 0.8333 0.4167 0.4343; 0.6667 0.0000 0.6843; 0.8333 0.2500 0.6843; 0.6667 0.1667 0.9343; 0.8333 0.4167 0.9343; 0.6667 0.5000 0.1843; 0.8333 0.7500 0.1843; 0.6667 0.6667 0.4343; 0.8333 0.9167 0.4343; 0.6667 0.5000 0.6843; 0.8333 0.7500 0.6843; 0.6667 0.6667 0.9343; 0.8333 0.9167 0.9343"}}, "run_times": ["one phase's search with PET-MAD, and its r²SCAN+rVV10 relaxations in our DFT code (96 atoms): 48 s on 4 vCPUs (AMD EPYC).", "one phase's r²SCAN+rVV10 relaxations in our DFT code as a clamped film, with starts and steps from PET-MAD (96 atoms): 70 s on 4 vCPUs (AMD EPYC).", "r²SCAN+rVV10 relaxations and responses to fields and strains, for 1 phase, in our DFT code (96 atoms): 100 s on one H100.", "the phases relaxed again in r²SCAN, in our DFT code, with steps from PET-MAD (96 atoms): 99 s on 4 vCPUs (AMD EPYC).", "r²SCAN relaxations and responses to fields and strains, for 1 phase, in our DFT code (96 atoms): 57 s on one H100.", "the phases relaxed again in PBEsol, in our DFT code, with steps from PET-MAD (96 atoms): 51 s on 4 vCPUs (AMD EPYC).", "PBEsol relaxations and responses to fields and strains, for 1 phase, in our DFT code (96 atoms): 56 s on one H200.", "the phases relaxed again in LDA, in our DFT code, with steps from PET-MAD (96 atoms): 71 s on 4 vCPUs (AMD EPYC).", "LDA relaxations and responses to fields and strains, for 1 phase, in our DFT code (96 atoms): 47 s on one H200.", "HSE06 single points in our DFT code, with a search for lower electronic states (96 atoms): 10 s on one H200."]}